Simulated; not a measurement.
{"material": "amorphous Cu₇₄Ti₂₆", "nominal_atomic_percent": {"Cu": 74.0, "Ti": 26.0}, "how_its_cells_were_made": "The learned potential PET-MAD-S 1.6 cooled 6 melts of about 100 atoms (starting temperature 1400 to 1600 K) at 11 to 35 K/ps, with its pressure corrected to DFT's, to 45% of their starting temperature, and then to 300 K in a few ps. VASP, in r²SCAN at one k-point, without spin, then relaxed each glass's atoms and volume at 0 K. So fast a quench leaves more disorder than a real glass has, and the composition may really crystallise or unmix.", "cell": "Number 4 of 6. One cell's values scatter about the glass's.", "atoms_in_the_cell": {"Cu": 74, "Ti": 26}, "structure": {"method": "A learned potential's quench, relaxed in r²SCAN by VASP.", "cubic_cell_side_angstrom": 10.94, "positions_angstrom": {"Cu": [[0.99, 4.07, 4.32], [2.61, 0.42, 4.51], [6.76, 0.49, 8.95], [10.16, 5.65, 4.85], [5.67, 9.05, 9.15], [2.44, 9.5, 6.4], [7.79, 9.8, 10.35], [5.79, 4.14, 3.1], [10.69, 7.96, 4.82], [0.08, 0.41, 3.15], [6.64, 4.79, 10.8], [9.68, 6.87, 2.72], [0.33, 8.79, 2.38], [7.04, 2.11, 4.16], [7.54, 7.35, 10.34], [3.75, 0.78, 9.47], [10.49, 5.61, 7.32], [4.95, 0.99, 5.53], [4.2, 7.89, 7.58], [4.57, 5.86, 1.34], [0.54, 6.76, 0.95], [3.32, 9.77, 0.15], [8.64, 9.34, 5.74], [9.14, 0.81, 4.94], [3.64, 1.18, 1.0], [6.73, 10.56, 6.77], [4.1, 3.5, 1.53], [9.26, 9.61, 3.37], [3.25, 3.12, 8.36], [1.65, 5.07, 8.74], [10.14, 8.2, 7.27], [9.83, 3.38, 5.76], [10.55, 1.41, 7.22], [9.93, 2.67, 3.42], [2.74, 9.5, 8.83], [0.69, 1.82, 5.09], [7.69, 3.39, 1.8], [3.39, 7.28, 5.25], [9.63, 1.05, 9.58], [7.74, 4.47, 6.72], [7.82, 8.45, 8.12], [5.25, 1.91, 7.77], [6.07, 1.33, 1.99], [4.51, 10.46, 7.49], [0.63, 2.62, 9.11], [9.37, 8.24, 0.8], [3.98, 4.69, 10.14], [5.32, 6.54, 9.59], [9.61, 3.52, 8.17], [7.46, 2.88, 9.07], [10.11, 10.53, 0.8], [7.67, 1.26, 0.11], [4.4, 2.11, 3.51], [2.16, 9.02, 4.0], [4.4, 9.61, 5.12], [2.21, 5.09, 1.48], [1.17, 3.54, 6.89], [8.48, 6.73, 6.41], [1.02, 8.83, 10.71], [9.91, 9.35, 9.54], [9.04, 5.71, 0.56], [5.69, 4.26, 8.34], [6.37, 6.47, 7.54], [0.31, 4.67, 10.67], [2.98, 2.83, 5.4], [8.99, 10.61, 7.67], [8.21, 5.41, 8.98], [5.56, 10.75, 0.1], [6.23, 8.35, 6.05], [0.56, 10.12, 8.01], [1.23, 6.54, 3.46], [0.04, 1.93, 1.0], [1.55, 5.78, 5.83], [1.81, 10.63, 1.81]], "Ti": [[7.14, 9.4, 1.82], [2.8, 7.08, 10.05], [2.32, 1.02, 7.24], [10.7, 4.61, 2.23], [5.45, 3.52, 5.71], [5.83, 6.01, 5.1], [1.97, 2.35, 2.75], [3.43, 5.05, 3.84], [5.22, 8.14, 0.58], [6.79, 10.44, 4.24], [10.35, 6.87, 9.57], [3.71, 5.4, 7.18], [4.38, 10.27, 2.57], [2.75, 7.83, 1.81], [5.4, 2.46, 10.47], [7.02, 6.29, 2.01], [1.31, 0.41, 10.24], [1.54, 7.49, 7.64], [8.07, 4.56, 4.13], [0.21, 10.3, 5.53], [7.87, 7.56, 4.16], [8.58, 0.92, 2.35], [5.3, 7.97, 3.31], [9.2, 3.32, 10.76], [7.81, 1.93, 6.79], [2.29, 3.04, 10.81]]}}, "density": {"method": "The volume that VASP's r²SCAN gave after the learned potential's quench.", "known_error": "Against 31 measured amorphous metals it was 3% high on average, and its root-mean-square error in a change was 9%.", "g_per_cm3": 7.54}, "resistivity": {"method": "Calculated by the Kubo–Greenwood formula, in r²SCAN without spin, by our plane-wave PAW DFT code, at 500 eV on a shifted 3×3×3 mesh. The formula's delta function is broadened to a half-width of 0.1 eV at 1/e of its height. The conductivity is averaged over the axes. The structure is VASP's relaxed one, with no thermal motion, so the temperature enters only by the Fermi function. Spin–orbit coupling, localisation beyond the cell, and a real sample's impurities, voids and surfaces are left out.", "known_error": "It narrowly missed our bar on 93 measured amorphous metals with under 40% of Mn, Fe and Co. It was about 10% low on average, and the root-mean-square error of the logarithm was 26% (32% among films), against 53% for one constant. By a split made afterwards, the 71 that are based on transition metals give 21% against 28%, with 83% of clearly different pairs in the right order, where our bar is 85%. All ten that measure over 300 µΩ cm came out at 0.4 to 0.7 of that. Only one of the 93 held nitrogen, and none was a boride or phosphide of an early transition metal.", "at_300_k_microohm_cm": 148.0, "at_other_broadenings_microohm_cm": {"0.05 eV": 161.0, "0.2 eV": 149.0, "0.4 eV": 151.0}, "notes_on_the_results": {"cautions": ["Among the checked alloys that were calculated at 100 to 200 µΩ cm, one constant did as well as this method (22%), so a small difference from another such alloy may not be real."]}}, "density_of_states": {"method": "Our sums over the same levels, in r²SCAN without spin, by our plane-wave PAW DFT code, each broadened by exp(−x²/s²) with s = 0.15 eV, and counting both spins.", "known_error": "It wasn't checked against measurements. A measured Sommerfeld coefficient is larger than the bare one, by the electrons' coupling to vibrations and spins.", "at_the_fermi_level_per_ev_and_atom": 0.66}, "run_times": ["r²SCAN ground state and Kubo–Greenwood sums in our DFT code (100 atoms): 295 s on 16 vCPUs (AMD EPYC)."]}